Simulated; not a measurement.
{"formula": "Ba2Ga(OH)7", "space_group": "C2/c", "property": "electric field gradients and quadrupole couplings", "method": {"name": "r²SCAN", "program": "dft", "known_error": "In our tests on 74 crystals, 83 quadrupole couplings of various elements lay typically 10% from the measured ones, and within 25% four times in five, though small ones can be far off."}, "notes": ["The gradients are for atoms at rest. Vzz is the tensor's principal value of largest size. A coupling is the size of eQVzz/h, for the isotope's tabulated quadrupole moment Q (Stone, IAEA, INDC(NDS)-0833, 2021). A site's number counts its element's sites in the structure's order.", "Our tests had no ²H. Where water or a CH₃, NH₃ or NH₄ group turns, a measured coupling is an average, and can be far smaller.", "The remaining notes are on the crystal's structure and ground state.", "The gap in r²SCAN is typically 20 to 30% too narrow, by our tests."], "caution": "Some of these results are doubtful; see the notes after them.", "values": {"sites": {"Ba": {"Vzz_1e21_V_per_m2": 3.96, "asymmetry": 0.24, "isotope": "137Ba", "quadrupole_coupling_size_MHz": 22.6, "highest_NQR_line_MHz": 11.4}, "Ga": {"Vzz_1e21_V_per_m2": -6.88, "asymmetry": 0.84, "Vzz_axis": "towards a neighbouring O", "isotope": "69Ga", "quadrupole_coupling_size_MHz": 28.4, "highest_NQR_line_MHz": 15.8}, "O1": {"Vzz_1e21_V_per_m2": 13.9, "asymmetry": 0.03, "isotope": "17O", "quadrupole_coupling_size_MHz": 8.58, "highest_NQR_line_MHz": 2.57}, "O2": {"Vzz_1e21_V_per_m2": 13.3, "asymmetry": 0.38, "isotope": "17O", "quadrupole_coupling_size_MHz": 8.21, "highest_NQR_line_MHz": 2.4}, "O3": {"Vzz_1e21_V_per_m2": 9.49, "asymmetry": 0.75, "isotope": "17O", "quadrupole_coupling_size_MHz": 5.88, "highest_NQR_line_MHz": 1.62}, "O4": {"Vzz_1e21_V_per_m2": 11.8, "asymmetry": 0.49, "isotope": "17O", "quadrupole_coupling_size_MHz": 7.28, "highest_NQR_line_MHz": 2.09}, "H1": {"Vzz_1e21_V_per_m2": 4.6, "asymmetry": 0.02, "isotope": "2H", "quadrupole_coupling_size_MHz": 0.318, "highest_NQR_line_MHz": 0.24}, "H2": {"Vzz_1e21_V_per_m2": 3.26, "asymmetry": 0.07, "isotope": "2H", "quadrupole_coupling_size_MHz": 0.225, "highest_NQR_line_MHz": 0.173}, "H3": {"Vzz_1e21_V_per_m2": 4.22, "asymmetry": 0.04, "isotope": "2H", "quadrupole_coupling_size_MHz": 0.292, "highest_NQR_line_MHz": 0.222}, "H4": {"Vzz_1e21_V_per_m2": 4.37, "asymmetry": 0.01, "isotope": "2H", "quadrupole_coupling_size_MHz": 0.302, "highest_NQR_line_MHz": 0.227}}}, "structure": {"cell": {"a": 11.696, "b": 6.213, "c": 10.36, "beta": 99.69}, "sites": [["Ba", "8f", 0.1222, 0.1939, 0.6341], ["Ga", "4c", 0.25, 0.25, 0], ["O", "4e", 0, 0.4893, 0.25], ["O", "8f", 0.1084, 0.0744, 0.9042], ["O", "8f", 0.1739, 0.4772, 0.4609], ["O", "8f", 0.1917, 0.2235, 0.1718], ["H", "4e", 0, 0.3344, 0.25], ["H", "8f", 0.1112, 0.5071, 0.8851], ["H", "8f", 0.1323, 0.3299, 0.1767], ["H", "8f", 0.1411, 0.0511, 0.3691]], "relaxed_in": "r²SCAN", "starting_structure": "a guess, made by putting other elements into another crystal's structure, and relaxing or resizing it with learned potentials"}, "ground_state": {"method": "r²SCAN", "program": "dft", "energy_above_hull_meV_per_atom": 0, "magnetic_order": "none"}, "notes_on_the_results": {"notes": ["By Löwdin's projections, Ga's p orbital along the axis of Vzz holds 0.43 electrons, and the two across it 0.42 each on average. These counts move charge from anions to cations, so they compare only between sites with like neighbours, and to about 0.03 electron. In our tests an imbalance of under 0.2 electron followed the gradient poorly.", "Where the asymmetry is near 1, Vzz's sign and axis say little."]}, "run_times": {"this_property": ["r²SCAN single point with electric field gradients (34 atoms, 108 k-points): 12 s on 16 vCPUs (Intel Xeon).", "r²SCAN single point (34 atoms, 108 k-points): 21 s on 16 vCPUs (Intel Xeon).", "Together these used 8.8 vCPU-minutes."]}}